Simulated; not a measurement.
{"formula": "TeSe2", "space_group": "C2", "property": "Seebeck coefficient against doping and temperature", "of": {"carriers": "electrons"}, "method": {"name": "Boltzmann equation at a constant relaxation time, on HSE06's bands with spin–orbit coupling, as our own script fitted them to its levels and r²SCAN's", "program": "The DFT code and BoltzTraP2 26.3.1", "known_error": "In our tests on 16 doped crystals with gaps under 1 eV in r²SCAN, it missed 66 measured coefficients by 20 μV/K in the median, and nine in ten by under 70."}, "notes": ["BoltzTraP2 interpolated the bands from 671 k-points that symmetry leaves distinct, and misses further points near the edges by about 4 meV.", "Each mass is that of one parabolic band with as many electrons and the same conductivity or Seebeck coefficient.", "The values without an axis are for grains of all orientations side by side. In so low a symmetry the axes are the conductivity's principal ones, which are found anew at each doping and temperature.", "While one sign of carrier conducts, the coefficient depends on how the relaxation time changes with energy, and not on its length. The second set of values has scattering in proportion to the density of states, which in doped crystals missed measurements by more, nearly always falling short, and sometimes had the wrong sign.", "Doping only moves the Fermi level in the static crystal's bands, which is crude at 10²¹ per cm³. Phonon drag and polarons are left out, and whether the crystal can be so doped or so heated isn't calculated.", "The remaining notes are on the crystal's structure and ground state.", "Without spin–orbit coupling, a narrow gap in r²SCAN+rVV10 of a compound of Sb, Te, Hg or Tl can be too wide as well as too narrow."], "caution": "Some of these results are doubtful; see the notes after them.", "structure": {"cell": {"a": 7.6, "b": 4.257, "c": 5.345, "beta": 91.11}, "sites": [["Te", "2a", 0, 0, 0], ["Se", "4c", 0.1157, 0.6172, 0.6599]], "relaxed_in": "r²SCAN+rVV10", "starting_structure": "a calculated one from the Materials Project"}, "values": {"net_doping_per_cm3": [1e+18, 1e+19, 1e+20, 1e+21], "seebeck_coefficient_microvolt_per_K": {"300 K": [-338, -157, -69, -53], "600 K": [-461, -273, -147, -97], "900 K": [-561, -384, -226, -132]}, "seebeck_coefficient_with_scattering_by_density_of_states_microvolt_per_K": {"300 K": [-281, -105, 20, 5], "600 K": [-370, -178, -20, 11], "900 K": [-440, -248, -73, 9]}, "seebeck_coefficient_by_axis_microvolt_per_K": {"best conducting": {"300 K": [-342, -161, -64, -54], "600 K": [-462, -273, -142, -98], "900 K": [-556, -380, -222, -132]}, "second": {"300 K": [-335, -154, -67, -58], "600 K": [-458, -270, -149, -102], "900 K": [-564, -386, -232, -137]}, "third": {"300 K": [-331, -152, -81, -46], "600 K": [-462, -276, -156, -87], "900 K": [-567, -388, -230, -125]}}, "conductivity_over_relaxation_time_1e18_per_ohm_m_s": {"300 K": [0.15, 1.4, 10, 56], "600 K": [0.12, 1.2, 8.9, 53], "900 K": [0.09, 0.87, 7.4, 49]}, "conductivity_over_relaxation_time_by_axis_1e18_per_ohm_m_s": {"best conducting": {"300 K": [0.22, 2.2, 16, 82], "600 K": [0.19, 1.8, 14, 78], "900 K": [0.14, 1.3, 11, 72]}, "second": {"300 K": [0.12, 1.1, 7.7, 45], "600 K": [0.095, 0.91, 6.8, 43], "900 K": [0.071, 0.68, 5.8, 40]}, "third": {"300 K": [0.1, 0.95, 6.7, 40], "600 K": [0.081, 0.78, 6.1, 37], "900 K": [0.061, 0.59, 5.1, 34]}}, "undoped_seebeck_coefficient_microvolt_per_K": {"600 K": -109, "900 K": 22}, "undoped_seebeck_coefficient_with_scattering_by_density_of_states_microvolt_per_K": {"600 K": -759, "900 K": -460}, "undoped_seebeck_coefficient_by_axis_microvolt_per_K": {"best conducting": {"600 K": -62, "900 K": 74}, "second": {"600 K": -153, "900 K": -34}, "third": {"600 K": -172, "900 K": -45}}, "undoped_conductivity_over_relaxation_time_1e18_per_ohm_m_s": {"600 K": 0.00028, "900 K": 0.017}, "undoped_conductivity_over_relaxation_time_by_axis_1e18_per_ohm_m_s": {"best conducting": {"600 K": 0.00044, "900 K": 0.028}, "second": {"600 K": 0.00021, "900 K": 0.013}, "third": {"600 K": 0.00018, "900 K": 0.011}}, "undoped_carriers_of_each_sign_per_cm3": {"600 K": 1300000000000000.0, "900 K": 1e+17}, "fermi_level_above_the_conduction_band_bottom_eV": {"300 K": [-0.03, 0.04, 0.2, 0.41], "600 K": [-0.14, -0.01, 0.16, 0.38], "900 K": [-0.29, -0.11, 0.09, 0.35]}, "conductivity_mass_in_electron_masses": {"300 K": [0.19, 0.2, 0.28, 0.51], "600 K": [0.23, 0.24, 0.32, 0.53], "900 K": [0.32, 0.33, 0.38, 0.58]}, "seebeck_mass_in_electron_masses": {"300 K": [0.3, 0.3, 0.51, 1.8], "600 K": [0.39, 0.41, 0.64, 1.7], "900 K": [0.63, 0.66, 0.86, 1.7]}, "highest_power_factor_over_relaxation_time_1e10_W_per_m_K2_s": {"300 K": 16, "600 K": 49, "900 K": 85}, "doping_at_that_power_factor_per_cm3": {"300 K": 1e+21, "600 K": 1e+21, "900 K": 1e+21}, "seebeck_coefficient_at_that_power_factor_microvolt_per_K": {"300 K": -53, "600 K": -97, "900 K": -132}, "with_a_coefficient_of_at_least_100_microvolt_per_K": {"highest_power_factor_over_relaxation_time_1e10_W_per_m_K2_s": {"300 K": 3.6, "600 K": 47}, "doping_at_that_power_factor_per_cm3": {"300 K": 2e+19, "600 K": 9e+20}, "seebeck_coefficient_at_that_power_factor_microvolt_per_K": {"300 K": -119, "600 K": -100}}, "gap_of_these_bands_eV": 1.05}, "ground_state": {"method": "r²SCAN+rVV10", "program": "dft", "energy_above_hull_meV_per_atom": 0, "magnetic_order": "none"}, "notes_on_the_results": {"notes": ["The bands are r²SCAN's, corrected by a fit to HSE06's own levels at 78 k-points. Near the edges the fit misses a point that is left out of it by about 6 meV, on average.", "The bands have a gap of 1.05 eV, against a gap of 0.70 eV in r²SCAN with spin–orbit coupling.", "Within 0.3 eV of their bottom, the conduction bands have minima at a point near k = (0.99, 0.32, −0.5) (2 valleys), at the zone-boundary point k = (0, 0, 0.5) (one valley, 0.19 eV higher) and at a point near k = (0.52, 0, −0.26) (2 valleys, in one spin–orbit branch, 0.30 eV higher). Here k is in the reciprocal axes of the conventional cell. Valleys with a barrier of under 15 meV between them count as one. Where the coupling parts the spins, a valley that is named for a point may lie beside it.", "The undoped crystal's own electrons and holes change the coefficient by 10 μV/K or more up to 10¹⁸ per cm³ at 900 K, and the second set's often at heavier doping and lower temperature too. Those values hang on the gap, and on giving electrons and holes the same relaxation time.", "The undoped values hang on the gap, and the coefficient above all on the assumption that electrons and holes have the same relaxation time. At 900 K the two sets disagree even in its sign, so the bands alone don't settle it. At 600 K they hold only for a perfect crystal, since a real one's defects can outnumber so few carriers. At 600 K the coefficient can be tens of μV/K off, since the sums count no state over 18 kT from the Fermi level. At 300 K the gap is too wide for the sums to give them.", "The highest power factor is sought among the dopings of 10¹⁷ to 10²¹ per cm³ that give the coefficient the carriers' own sign, and leave the Fermi level within 0.5 eV of the gap. At 300, 600 and 900 K it is still rising at one of those limits. At 300 and 600 K its coefficient is under 100 μV/K in size, so the carriers' own conduction of heat would leave a poor thermoelectric."]}, "run_times": {"this_property": ["r²SCAN single point, 2 runs (3 atoms): 6 s (120 k-points) and 12 s (480 k-points) on 4 vCPUs (AMD EPYC).", "r²SCAN single point with band energies, 3 runs (3 atoms, 120 k-points): from 5 s (bands at 8 k-points) to 11 s (bands at 192 k-points) on 4 vCPUs (AMD EPYC), summing to 24 s.", "r²SCAN+SOC single point with band energies, 5 runs (3 atoms, 120 k-points): from 10 s (bands at 134 k-points) to 12 s (bands at 154 k-points) on 16 vCPUs (AMD EPYC), summing to 55 s.", "r²SCAN+SOC single point with band energies, 3 runs (3 atoms, 120 k-points): from 10 s (bands at 14 k-points) to 13 s (bands at 34 k-points) on 4 vCPUs (AMD EPYC), summing to 36 s.", "Gaussian-process model of a hybrid's correction to the bands, 3 runs: 2 to 3 s each on 4 vCPUs (AMD EPYC), summing to 8 s.", "HSE06+SOC single point with band energies, 2 runs (3 atoms, 90 k-points, light settings): 37 s (bands at 20 k-points) and 46 s (bands at 28 k-points) on 16 vCPUs (AMD EPYC).", "BoltzTraP2, band interpolation and Boltzmann transport (3 atoms, 10 bands, 671 irreducible k-points): 17 s on 4 vCPUs (AMD EPYC).", "BoltzTraP2, band interpolation and search for valleys (3 atoms, 10 bands, 671 irreducible k-points): 12 s on 4 vCPUs (AMD EPYC).", "Together these used 44 vCPU-minutes."]}}